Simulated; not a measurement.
{"material": "amorphous Ge₃₄As₃₀Te₂₂Se₁₄", "family": "selector and phase-change alloys", "design": {"base": "Ge", "second": "Se", "second_percent": 14, "third": "Te", "third_percent": 22, "fourth": "As", "fourth_percent": 30}, "nominal_atomic_percent": {"As": 30.0, "Ge": 34.0, "Se": 14.0, "Te": 22.0}, "method": "One cell of this glass, which learned potentials quenched from the melt and DFT then relaxed. One cell's values scatter about the glass's. The melts were cooled under a load, which was chosen to bring six trial glasses near their measured densities. So fast a quench leaves more disorder than a real glass has, and the composition may really crystallise or unmix. VASP then calculated the cells in r²SCAN+rVV10 at one k-point, without spin. A cell counts as relaxed if no force is over 0.15 eV/Å. A learned potential proposes how the ions follow a strain or a field, and directions in which it slides are pinned. That can leave one cell's modulus a fifth too high. The moduli are Voigt's averages, an upper bound. Neighbours are counted within 0.4 Å of the sum of their covalent radii but not across four-membered rings, and their means are over the atoms. The mean bond length averages each kind of bond's median. The formation energy is from the elements' crystals and molecules, whose runs had their own cutoff and k-meshes, with no correction. The electrons' responses are plain r²SCAN's. The spectrum is of independent electrons on a finer mesh, with the empty bands raised by HSE06's shift. Tauc's line is fitted where α is 100,000 to 400,000 per cm. The index is at 1550 nm, from that spectrum alone. The index leaves out the defects' absorption, below the Tauc gap or under 0.25 eV in r²SCAN. A nearly gapless cell's index can be a fifth from the others'.", "check_against_measurements": {"summary": "Against measurements on chalcogenide films and glasses, this method's mean error, and its root-mean-square error in a change, were: density 3% low and 4% (32 cases, and 1 with no value); Young's modulus 14% low and 20% (32 cases); index 7% high and 11% (18 cases); dielectric constant κ 4% high and 24% (8 cases, and 2 with no value); Tauc gap 22% low and 29% (27 cases). Over amorphous materials of all sorts, they were 1% high and 2% for 50 bond lengths, and 1% high and 13% for 53 coordination numbers. Between like materials the Tauc gap did no better than predicting no change. There were too few cases to judge dielectric constant κ. No formation energy or thermal conductivity was compared.", "properties": {"density": {"bar": "met", "least_change_taken_as_resolved": "10%"}, "Young's modulus": {"bar": "missed, with an error in a change of 20%, against a bar of 13% and 44% for predicting no change", "least_change_taken_as_resolved": "22%"}, "refractive index": {"bar": "missed, with an error in a change of 11%, against a bar of 3.5% and 22% for predicting no change", "least_change_taken_as_resolved": "13%"}, "mean bond length": {"bar": "missed, with an error in a change of 2.7% among films, against a bar of 2% and 22% for predicting no change", "least_change_taken_as_resolved": "4%"}, "mean coordination number": {"bar": "missed, with an error in a change of 13% (15% among films), against a bar of 10% and 69% for predicting no change", "least_change_taken_as_resolved": "17%"}}, "failed": {"Tauc gap, between like materials": "an error in a change of 29%, against a bar of 9% and 24% for predicting no change"}}, "atoms_in_the_cell": {"As": 30, "Ge": 34, "Se": 14, "Te": 22}, "density_g_per_cm3": 5.135, "youngs_modulus_gpa": 33.028, "mean_coordination": 3.02, "mean_bond_length_angstrom": 2.54, "formation_energy_ev_per_atom": 0.037, "refractive_index": 3.987, "tauc_gap_ev": 0.423, "bulk_modulus_gpa": 22.183, "shear_modulus_gpa": 13.192, "hse06_gap_between_levels_at_gamma_ev": 0.784, "failures": ["It gave no response to a field. Its ε∞ was very uneven or far too large, as a level in the gap can make it, and is left out."], "structure_from_the_learned_potential": {"cubic_cell_side_angstrom": 14.1, "positions_angstrom": {"As": [[6.246, 9.177, 5.598], [12.482, 3.786, 10.937], [7.457, 13.804, 5.298], [4.008, 1.34, 6.769], [6.331, 4.129, 11.284], [12.998, 4.506, 6.006], [2.369, 9.703, 5.35], [0.621, 2.668, 6.21], [1.183, 2.693, 0.756], [10.172, 12.55, 7.67], [6.102, 3.177, 4.031], [10.288, 0.793, 9.625], [8.067, 12.764, 8.888], [7.807, 2.264, 0.691], [6.538, 12.273, 7.023], [13.56, 1.273, 4.476], [3.415, 0.705, 3.116], [12.801, 8.391, 11.749], [5.381, 7.322, 4.238], [13.617, 10.427, 3.521], [3.587, 2.997, 4.125], [9.731, 0.307, 6.153], [11.745, 10.084, 1.926], [7.438, 12.851, 13.21], [4.213, 5.281, 10.805], [1.591, 9.83, 0.09], [5.432, 6.539, 9.075], [6.802, 5.214, 1.518], [3.647, 3.013, 8.503], [4.24, 9.876, 6.94]], "Ge": [[10.688, 9.028, 3.837], [6.341, 1.742, 6.092], [9.906, 10.778, 5.671], [7.011, 8.626, 13.957], [0.595, 7.012, 10.91], [11.82, 13.846, 11.247], [4.156, 6.882, 12.749], [1.041, 1.029, 2.559], [13.068, 1.683, 12.243], [1.628, 12.917, 10.712], [3.522, 7.896, 8.303], [2.835, 7.629, 3.955], [5.71, 10.992, 13.781], [6.848, 7.554, 2.223], [4.67, 13.523, 8.14], [0.29, 7.277, 1.139], [2.121, 11.695, 1.605], [2.708, 11.333, 12.412], [9.452, 1.05, 13.301], [13.415, 4.027, 1.727], [12.371, 3.324, 3.865], [9.945, 5.468, 4.951], [4.642, 5.041, 0.378], [4.516, 5.006, 7.35], [10.255, 9.51, 9.382], [12.088, 2.374, 8.954], [11.293, 13.884, 4.095], [2.899, 4.054, 1.948], [12.374, 7.544, 7.251], [12.644, 10.079, 9.875], [5.755, 2.441, 9.598], [9.423, 11.6, 13.809], [6.035, 5.207, 5.397], [3.318, 11.259, 3.772]], "Se": [[13.78, 9.444, 7.914], [11.127, 3.692, 7.236], [14.04, 1.309, 8.069], [9.369, 9.231, 13.771], [4.784, 10.563, 11.531], [1.137, 5.506, 2.878], [11.446, 11.882, 12.566], [2.851, 13.308, 4.935], [10.059, 8.728, 7.122], [13.387, 12.509, 9.851], [7.555, 2.481, 8.034], [2.296, 8.591, 10.273], [0.156, 13.07, 1.682], [8.038, 5.763, 6.447]], "Te": [[2.483, 12.154, 8.343], [5.218, 0.082, 10.593], [11.895, 1.705, 0.487], [7.15, 13.964, 1.491], [7.998, 10.461, 10.197], [12.487, 11.827, 5.463], [12.216, 5.818, 0.353], [13.038, 7.918, 4.493], [7.938, 6.063, 13.416], [9.397, 7.003, 2.782], [9.494, 2.773, 11.292], [9.802, 3.061, 3.6], [1.592, 6.01, 13.143], [3.767, 13.06, 0.033], [0.446, 4.833, 9.52], [5.933, 10.902, 3.633], [3.581, 8.66, 1.316], [9.933, 12.0, 2.274], [5.466, 2.663, 13.327], [2.28, 6.259, 6.634], [10.847, 7.19, 10.474], [1.518, 1.14, 12.022]]}}, "structure_relaxed_by_dft": {"cubic_cell_side_angstrom": 14.079, "positions_angstrom": {"As": [[6.251, 8.896, 5.483], [12.435, 3.83, 10.961], [7.506, 13.772, 5.278], [3.956, 1.317, 6.681], [6.202, 3.97, 11.265], [12.999, 4.581, 6.009], [2.436, 9.923, 5.645], [0.664, 2.759, 6.24], [1.175, 2.809, 0.781], [10.168, 12.595, 7.764], [6.094, 3.104, 3.996], [10.237, 0.82, 9.609], [8.006, 12.846, 8.921], [7.704, 2.203, 0.679], [6.615, 12.207, 6.972], [13.611, 1.344, 4.473], [3.474, 0.769, 2.972], [12.795, 8.415, 11.805], [5.215, 7.159, 4.098], [13.61, 10.472, 3.629], [3.597, 2.966, 4.099], [9.755, 0.379, 6.203], [11.777, 10.073, 1.977], [7.47, 12.851, 13.18], [4.093, 5.123, 10.753], [1.56, 9.844, 13.992], [5.432, 6.383, 9.098], [6.887, 5.137, 1.461], [3.521, 2.959, 8.48], [4.467, 9.782, 7.017]], "Ge": [[10.672, 9.024, 3.93], [6.301, 1.685, 6.069], [9.803, 10.94, 5.773], [7.115, 8.493, 13.777], [0.625, 7.027, 10.949], [11.796, 13.83, 11.265], [4.184, 6.843, 12.687], [1.065, 1.058, 2.519], [13.012, 1.699, 12.24], [1.758, 13.069, 10.536], [3.587, 7.83, 8.323], [2.674, 7.787, 4.037], [5.659, 10.866, 13.897], [6.858, 7.507, 2.15], [4.579, 13.374, 7.951], [0.408, 7.261, 1.154], [2.076, 11.634, 1.56], [2.699, 11.414, 12.293], [9.282, 0.991, 13.161], [13.091, 3.809, 1.527], [12.359, 3.372, 3.865], [9.9, 5.453, 4.966], [4.701, 5.021, 0.371], [4.477, 4.925, 7.324], [10.259, 9.624, 9.409], [12.051, 2.415, 8.946], [11.31, 13.896, 4.135], [2.966, 4.089, 1.952], [12.26, 7.529, 7.341], [12.655, 10.137, 9.932], [5.597, 2.313, 9.562], [9.463, 11.57, 13.778], [5.978, 5.128, 5.358], [3.335, 11.192, 3.739]], "Se": [[13.735, 9.413, 7.963], [11.099, 3.842, 7.27], [13.955, 1.316, 8.004], [9.455, 9.183, 13.772], [4.81, 10.485, 11.601], [1.422, 5.638, 2.96], [11.541, 11.865, 12.629], [3.025, 13.344, 4.818], [9.977, 8.81, 7.173], [13.404, 12.525, 9.864], [7.42, 2.511, 8.022], [2.389, 8.539, 10.308], [0.15, 13.08, 1.673], [7.968, 5.77, 6.42]], "Te": [[2.295, 12.075, 8.039], [5.06, 13.988, 10.462], [11.793, 1.67, 0.515], [7.168, 13.872, 1.517], [8.016, 10.572, 10.31], [12.453, 11.849, 5.567], [12.209, 5.911, 0.375], [13.124, 7.961, 4.547], [8.108, 5.962, 13.362], [9.445, 6.986, 2.783], [9.47, 2.828, 11.224], [9.762, 3.088, 3.591], [1.635, 5.92, 13.139], [3.799, 13.014, 0.053], [0.331, 4.938, 9.443], [5.957, 10.726, 3.637], [3.585, 8.769, 1.167], [9.927, 11.949, 2.286], [5.348, 2.565, 13.335], [2.262, 6.278, 6.609], [10.914, 7.244, 10.424], [1.466, 1.153, 12.204]]}}, "run_times": ["melt and quench on a learned NEP in LAMMPS, and an anneal on PET-MAD-S 1.6, 6 runs (100 atoms): 1,111 to 1,426 s each on 4 vCPUs (AMD EPYC).", "r²SCAN+rVV10 relaxation in VASP, 6 runs (100 atoms): 570 to 977 s each on 16 vCPUs (AMD EPYC, Intel Xeon).", "r²SCAN response to a field in VASP, 3 runs (100 atoms): 2,657 to 3,434 s each on 16 vCPUs (AMD EPYC, Intel Xeon).", "r²SCAN+rVV10 force constants in VASP, 3 runs (100 atoms): 436 to 949 s each on 16 vCPUs (AMD EPYC, Intel Xeon).", "r²SCAN+rVV10 elastic constants in VASP, 6 runs (100 atoms): 655 to 1,933 s each on 16 vCPUs (AMD EPYC, Intel Xeon).", "HSE06 levels in VASP, 4 runs (100 atoms): 160 to 225 s each on 16 vCPUs (AMD EPYC).", "r²SCAN optical spectrum in VASP, 4 runs (100 atoms): 485 to 836 s each on 16 vCPUs (AMD EPYC, Intel Xeon).", "r²SCAN response to a field in VASP, with no result: 72 s on 16 vCPUs (Intel Xeon)."]}